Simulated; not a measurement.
{"formula": "Sr3SnO", "space_group": "Pm-3m", "property": "thermal expansion", "method": {"name": "the quasi-harmonic approximation to first order (Grüneisen's relation), by finite displacements in r²SCAN+rVV10", "program": "The DFT code for the forces and stresses, with our own scripts for the phonons and their sums", "known_error": "In our test of r²SCAN on 24 metals, mostly elements, the mean coefficient near 300 K was typically 10% from the measured one, and nine in ten were within 27%."}, "notes": ["The phonons are frozen waves at one special wavevector, in a supercell of 20 atoms, with the crystal pulled and pushed by up to 0.8%.", "The modes and the stiffness are kept as at 0 K, so above 300 K a real crystal's coefficient usually rises further than these do.", "The full quasi-harmonic approximation, which lets the crystal soften as it swells, is no surer than the first order. Here the full approximation takes each frequency as a straight line in the strain. In our test on seven cubic crystals, a fifth to a third of its rise over the first-order value came from that simplification.", "In our test, a finer set of wavevectors typically moved the Grüneisen parameter of a group of modes by under 0.1, but by up to 0.4, and its mean frequency by up to 6%.", "The listed modes are at the volume of 0 K, and their Grüneisen parameters are for pressure from all sides. A single mode's is less sure than a group's, above all at a low frequency.", "Left out are defects, melting and other changes of phase, and any anharmonicity beyond the modes' shift with strain.", "A mean coefficient is over the directions, and at one temperature unless a range is named. The bulk moduli are Reuss's bound. Those at 0 and 300 K are the static lattice's at those temperatures' volumes, so they have only the softening that comes from swelling. The modes are grouped by frequency, and their Grüneisen parameters are weighted by heat capacity. Those, the thermal pressures and any compliances are at the volume of 0 K with zero-point motion, and the mean coefficient is the thermal pressure over three times the modulus there.", "Wavevectors q are in the reciprocal axes of the conventional cell.", "The values leave out spin–orbit coupling."], "caution": "Some of these results are doubtful; see the notes after them.", "structure": {"cell": {"a": 5.121}, "sites": [["Sr", "3c", 0, 0.5, 0.5], ["Sn", "1a", 0, 0, 0], ["O", "1b", 0.5, 0.5, 0.5]], "relaxed_in": "r²SCAN+rVV10", "starting_structure": "a calculated one from the Materials Project"}, "values": {"mean_linear_expansion_at_300_K_1e-6_per_K": 14.6, "mean_linear_expansion_by_temperature_1e-6_per_K": {"100 K": 10.7, "200 K": 13.7, "300 K": 14.6, "400 K": 15.0, "500 K": 15.1, "700 K": 15.3, "1000 K": 15.4, "1300 K": null}, "mean_linear_expansion_from_300_to_1000_K_1e-6_per_K": 15.2, "fully_quasi_harmonic_expansion_at_300_K_1e-6_per_K": 15.7, "mean_gruneisen_parameter_at_300_K": 1.5, "mean_frequency_by_third_of_the_modes_cm-1": {"lowest": 72, "middle": 116, "highest": 246}, "gruneisen_parameter_by_third_of_the_modes": {"lowest": 1.5, "middle": 1.4, "highest": 1.6}, "part_of_mean_expansion_by_third_of_the_modes_1e-6_per_K": {"lowest": 5.0, "middle": 4.8, "highest": 4.8}, "thermal_pressure_at_300_K_MPa_per_K": 2.2, "zero_point_swelling_percent_of_volume": 0.5, "volume_at_300_K_Å3_per_atom": 27.26, "density_at_300_K_g_per_cm3": 4.84, "static_bulk_modulus_GPa": 51, "bulk_modulus_at_0_K_GPa": 50, "bulk_modulus_at_300_K_GPa": 48, "heat_capacity_at_constant_pressure_at_300_K_J_per_K_mol_atoms": 24.2, "specific_heat_at_300_K_J_per_g_K": 0.304, "calculated_wavevectors": [{"at": "q = (1/4, 1/4, 1/4)", "modes_as_cm-1_and_gruneisen_parameter": [[55, 1.9], [55, 1.9], [67, 0.9], [90, 1.4], [90, 1.4], [93, 1.7], [113, 1.4], [113, 1.4], [126, 1.1], [137, 1.6], [137, 1.6], [189, 1.04], [297, 1.77], [297, 1.77], [312, 1.73]]}]}, "measured": ["Measured: density 4.78 g/cm³ (perovskite type)."], "ground_state": {"method": "r²SCAN+rVV10", "program": "dft", "energy_above_hull_meV_per_atom": 0, "magnetic_order": "none"}, "notes_on_the_results": {"notes": ["The wavevectors were chosen by the learned potentials PET-OMAD and PET-MAD, which give 19.3 and 13.8 × 10⁻⁶/K for the mean coefficient, on structures that the potentials relaxed and DFT didn't. In our tests such a set typically missed a denser one's mean coefficient by 1%, and one time in ten by 4%.", "By 1300 K its mean length has changed by over 1.7%, beyond which this first-order theory isn't trusted. At face value, and if the crystal stays solid, its mean coefficient is 15.4 × 10⁻⁶/K at 1300 K, which isn't counted as a result.", "No mode at these wavevectors has a negative Grüneisen parameter.", "In DFT the crystal has no imaginary mode at the wavevectors that were calculated for these numbers, near the volume that zero-point motion gives it. The electrons are smeared by 0.25 eV, which can hide an instability that comes from states near the Fermi level. The crystal is stable throughout the zone in the learned potentials PET-OMAD, PET-MAD and PET-OMat, on structures that the potentials relaxed and DFT didn't.", "A separate calculation of its harmonic spectrum, by frozen waves, found no imaginary mode at its own wavevectors.", "The remaining notes are on the crystal's structure and ground state.", "The ground state's bands, in r²SCAN+rVV10, touch or overlap only slightly, and that functional can close a real gap."]}, "run_times": {"this_property": ["The learned potential PET-OMAD, relaxation, and quasi-harmonic phonons in supercells (5-atom unit cell): 27 s on 4 vCPUs (Intel Xeon).", "The learned potential PET-MAD, relaxation, and quasi-harmonic phonons in supercells (5-atom unit cell): 30 s on 4 vCPUs (Intel Xeon).", "The learned potential PET-OMat, relaxation, and quasi-harmonic phonons in supercells (5-atom unit cell): 29 s on 4 vCPUs (Intel Xeon).", "r²SCAN+rVV10 single point, 6 runs (5 atoms, 686 k-points): 10 to 12 s each on 4 vCPUs (AMD EPYC), summing to 66 s.", "r²SCAN+rVV10 single point, 4 runs (20 atoms, 60 k-points): 17 to 25 s each on 16 vCPUs (AMD EPYC), summing to 87 s.", "Together these used 33 vCPU-minutes."]}}